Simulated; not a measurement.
{"formula": "Ba4Au3Ge20", "space_group": "Pm-3n", "property": "relaxed structure and ground state", "method": {"name": "HSEsol", "program": "dft", "in_general": "The crystal is relaxed with density functional theory in a plane-wave PAW code, using HSEsol, a hybrid of PBEsol with a quarter of exact exchange at short range, with spin. DFT starts from a learned potential's guess (PET-MAD or PET-OMat) where that lies near the starting structure, and from the starting structure too where the guess goes far. A few collinear magnetic orders are tried wherever a moment survives, and the relaxation keeps the starting symmetry unless such an order lowers it. All this is at 0 K, for perfectly ordered crystals, without zero-point energy, spin–orbit coupling, a Hubbard U or long-range dispersion forces. Here r²SCAN relaxes each crystal first and searches its magnetic orders. HSEsol then relaxes it again on a coarser k-mesh, and its energy is corrected to the usual mesh by the change that r²SCAN shows between the two. In HSE06, where we tested it, that leaves an error of about 2 meV per atom in an insulator, and up to 20 in a metal. Where both functionals give a crystal no moments and a gap of over 0.15 eV, and r²SCAN shows that the coarser mesh displaces its structure, that is corrected in the same way.", "caveats": ["HSEsol keeps HSE06's screening length, which HSE06's authors chose partly by its agreement with 13 solids' measured band gaps."]}, "notes": ["HSEsol began from r²SCAN's result, and ran on a coarser k-mesh. Its energy is corrected to the usual mesh by the change that r²SCAN shows between the two, which in a metal leaves it uncertain by 5 to 20 meV per atom."], "structure": {"cell": {"a": 10.734}, "sites": [["Ba", "2a", 0, 0, 0], ["Ba", "6c", 0.25, 0, 0.5], ["Au", "6d", 0.25, 0.5, 0], ["Ge", "16i", 0.1833, 0.1833, 0.1833], ["Ge", "24k", 0, 0.1171, 0.3081]], "relaxed_in": "HSEsol", "starting_structure": "a calculated one from the Materials Project", "before_relaxation": {"space_group": "Pm-3n", "cell": {"a": 11.004}, "sites": [["Ba", "2a", 0, 0, 0], ["Ba", "6c", 0.25, 0, 0.5], ["Au", "6d", 0.25, 0.5, 0], ["Ge", "16i", 0.1831, 0.1831, 0.1831], ["Ge", "24k", 0, 0.1167, 0.3086]]}}, "values": {"volume_Å3_per_atom": 22.9, "density_g_per_cm3": 6.96, "formation_energy_eV_per_atom": -0.357, "band_gap_eV": 0.0, "magnetic_order": "none"}, "notes_on_the_results": {"notes": ["Relaxed Ba₄Au₃Ge₂₀: space group Pm-3n, 54 atoms in the primitive cell, 22.90 Å³ per atom, 6.96 g/cm³", "Neighbours: Ba1 has 20 Ge (8 at 3.41 and 12 at 3.54 Å). Ba2 has 20 Ge (8 at 3.61, 8 at 3.99 and 4 at 4.16 Å) and 4 Au at 3.79 Å. Au has 4 Ge at 2.51 Å and 4 Ba at 3.79 Å. Ge1 has 4 Ge at 2.48 Å, 4 Ba (1 at 3.41 and 3 at 3.99 Å) and 3 Au at 3.99 Å [9 more Ge at 3.94 to 4.02 Å]. Ge2 has 3 Ge (2 at 2.48 and 1 at 2.51 Å), 1 Au at 2.51 Å and 4 Ba (1 at 3.54, 2 at 3.61 and 1 at 4.16 Å) [11 more Ge at 4.01 to 4.12 Å].", "Formation energy: −0.357 eV per atom, from bcc Ba (space group Im-3m), fcc Au (space group Fm-3m) and Ge (space group Fd-3m).", "Magnetism: no moments.", "r²SCAN had relaxed the crystal to 23.58 Å³ per atom.", "Band gap (HSEsol): none, so it is a metal."]}, "run_times": {"this_calculation": ["The learned potential PET-MAD, first guess at the structure, which DFT may not use (54 atoms): 13 s on 4 vCPUs (AMD EPYC).", "r²SCAN single point, 3 runs (54 atoms): from 34 s (3×3×3 k-mesh, spin-polarised) to 42 s (5×5×5 k-mesh) on 16 vCPUs (Intel Xeon), summing to 1.9 min.", "r²SCAN single point (54 atoms, 4 k-points): 20 s on 4 vCPUs (AMD EPYC).", "r²SCAN relaxation (54 atoms, 32 k-points, 3 steps): 24 s on 16 vCPUs (AMD EPYC).", "HSEsol relaxation (54 atoms, 4 k-points, 4 steps): 14 min on 32 vCPUs (Intel Xeon).", "Together these used 7.9 vCPU-hours."]}}